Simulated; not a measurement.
{"formula": "MgAg2Sn", "space_group": "P4/mmm", "property": "Mössbauer parameters", "of": {"nucleus": "119Sn"}, "method": {"name": "r²SCAN", "program": "dft", "known_error": "In our tests its isomer shifts missed 27 measured ones by 0.12 mm/s on average, and its splittings were typically a quarter off, and too large for tin(II)."}, "notes": ["The parameters are for atoms at rest. Velocities are for the γ ray of 23.87 keV. The splitting has the sign of eQVzz, for the excited level's tabulated quadrupole moment Q of −132 mb (Stone, IAEA, INDC(NDS)-0833, 2021).", "The isomer shift is against CaSnO₃ or SnO₂, from the density at the nucleus by a straight line that is fitted to the measured shifts of 27 sites. How well it ranks similar crystals hasn't been tested.", "Spin–orbit coupling is left out, which can move the gradients at and beside Sn. In our tests it moved some heavy elements' by next to nothing, and Bi's in Bi₂Se₃ by over half.", "The remaining notes are on the crystal's structure and ground state.", "r²SCAN puts grey tin, the reference for Sn, about 0.1 eV per atom too far below white tin, the metal (against the real difference in Mehl et al., arXiv:2010.07168). So a metal's formation energy can be about 0.1 eV too high for each Sn atom, as our fit to measured intermetallics also finds, with a wide scatter. That changes its energy above the hull only where elemental Sn is a competing phase."], "caution": "The crystal's structure or ground state is in some doubt; see the notes after the results.", "values": {"sites": {"Sn": {"isomer_shift_mm_per_s": 2.42, "quadrupole_splitting_mm_per_s": 1.03, "Vzz_1e21_V_per_m2": -12.4, "asymmetry": 0, "Vzz_axis": "along c (towards a neighbouring Mg)"}}}, "structure": {"cell": {"a": 3.571, "c": 6.184}, "sites": [["Mg", "1a", 0, 0, 0], ["Ag", "2h", 0.5, 0.5, 0.2324], ["Sn", "1b", 0, 0, 0.5]], "relaxed_in": "r²SCAN", "starting_structure": "a calculated one from the Alexandria database"}, "ground_state": {"method": "r²SCAN", "program": "dft", "energy_above_hull_meV_per_atom": 81, "magnetic_order": "none"}, "notes_on_the_results": {"notes": ["By Löwdin's projections, Sn's valence shell holds 1.75 s and 3.22 p electrons, of which the p orbital along the axis of Vzz holds 1.28 electrons, and the two across it 0.97 each on average. These counts move charge from anions to cations, so they compare only between sites with like neighbours, and to about 0.03 electron. In our tests such counts followed large changes of a gradient, but not always those of about 10%. In a few test crystals an s electron was worth about +3.6 mm/s of shift, and a p electron −0.4.", "The remaining notes are on the crystal's structure and ground state.", "Another structure of this formula, one from Alexandria in space group P4/mmm too but with its atoms arranged differently, lies 36 meV per atom below the crystal."]}, "run_times": {"this_property": ["r²SCAN single point with electric field gradients (4 atoms, 12,584 k-points): 9 s on 16 vCPUs (AMD EPYC).", "r²SCAN single point with electric field gradients (4 atoms, 5,054 k-points): 40 s on 4 vCPUs (Intel Xeon).", "r²SCAN single point (4 atoms, 2,700 k-points): 28 s on 4 vCPUs (Intel Xeon).", "Together these used 6.9 vCPU-minutes."]}}